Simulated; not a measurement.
{"formula": "Ti2ZnAl", "space_group": "P4/mmm", "property": "a calculation that gave no result", "of": {"calculation": "a metal's optical spectrum", "settings": {"wavelength": 633, "thickness": 10, "windows": true}}, "method": {"name": "a metal's optical spectrum, for the crystal as relaxed in r²SCAN", "program": "dft"}, "notes": ["The remaining notes are on the crystal's structure and ground state.", "A non-collinear magnetic order, of which none was calculated, may be lower.", "r²SCAN can give a metal moments that are too large, or that the real one lacks, and can choose the wrong order."], "caution": "The crystal's structure or ground state is in some doubt; see the notes after the results.", "structure": {"cell": {"a": 2.804, "c": 8.048}, "sites": [["Ti", "2g", 0, 0, 0.2429], ["Zn", "1c", 0.5, 0.5, 0], ["Al", "1d", 0.5, 0.5, 0.5]], "relaxed_in": "r²SCAN", "starting_structure": "a calculated one from the Open Quantum Materials Database"}, "ground_state": {"method": "r²SCAN", "program": "dft", "energy_above_hull_meV_per_atom": 1, "magnetic_order": "ferromagnetic", "kind_of_order_is_decided_in_this_method": false}, "notes_on_the_results": {"notes": ["The electrons settled in another state when the spectrum was calculated.", "The remaining notes are on the crystal's structure and ground state.", "The magnetic order is undecided, since the lowest states are too close to rank with confidence."]}, "run_times": {"this_calculation": ["r²SCAN single point with independent-particle optics (4 atoms, 3,456 k-points, 30 empty bands, k·p interpolation between the k-points, spin-polarised): 12 min on 4 vCPUs (AMD EPYC)."]}}